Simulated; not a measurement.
{"formula": "Pd7Ag", "space_group": "Fm-3m", "property": "Bader charges", "method": {"name": "r²SCAN, with Bader's analysis of the density", "program": "our DFT code", "known_error": "In our tests on over 100 crystals, our DFT code's and VASP's mean charges of an element differed by 0.01 e in the median, and by about 0.3 e at most, in perchlorates, where our DFT code's match a calculation with all the electrons."}, "notes": ["A Bader charge is not an oxidation state: in a salt it's usually smaller, and in an alloy it also counts how the atoms share the space.", "Our own script averages the atoms' charges, and gives any maximum of the density on a bond between two like atoms of a non-metal or metalloid to those atoms.", "Electrons between the atoms, as in an electride, count as an atom's unless the density has a maximum there."], "caution": "The crystal's structure or ground state is in some doubt; see the notes after the results.", "values": {"mean_charges_e": {"Pd": -0.02, "Ag": 0.17}, "mean_basin_volumes_Å3": {"Pd": 15.3, "Ag": 14.6}}, "structure": {"cell": {"a": 7.868}, "sites": [["Pd", "4a", 0, 0, 0], ["Pd", "24d", 0, 0.25, 0.25], ["Ag", "4b", 0.5, 0.5, 0.5]], "relaxed_in": "r²SCAN", "starting_structure": "a calculated one from the Alexandria database"}, "ground_state": {"method": "r²SCAN", "program": "our DFT code", "energy_above_hull_meV_per_atom": 3, "magnetic_order": "ferromagnetic"}, "notes_on_the_results": {"notes": ["The remaining notes are on the crystal's structure and ground state.", "DFT often gives a metal weak moments that the real one lacks, so this one's may not be real."]}, "run_times": {"this_property": ["Our DFT code, r²SCAN single point with Bader charges (8 atoms, 9×9×9 k-mesh, spin-polarised): 36 s on 4 vCPUs (AMD EPYC)."]}}